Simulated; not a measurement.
{"formula": "ZrCu2Al2", "space_group": "P4/nmm", "property": "orbital make-up of the electronic states", "method": {"name": "r²SCAN, with Löwdin's projections of the states", "program": "our DFT code", "known_error": "In our tests on 61 crystals, our DFT code and VASP agreed within 0.05 eV on a centre and 1 point on a share nine times in ten, but another choice of orbitals often changes a share by 10 to 60% of itself, and typically moves a centre by 0.1 eV, or by 0.3 for an early metal's d and 0.7 for a metal's p."}, "notes": ["Our DFT code projects the states on free atoms' orbitals, made orthogonal by Löwdin's method, and our own script averages over energy, so counts and shares are approximate.", "A shell's centre is the mean energy of the middle 80% of its filled states, over all its element's atoms, and its marks are the means around their 10% and 90% points. Its count includes its share of the bonds, so a formally empty shell has one too.", "Energies are from the Fermi level, and states are counted down to −12 eV, or −17 for Zr 4d and Al 3p. A shell may have gaps between its marks, so its centre is a mean and needn't be a level. Weight in a distant band can pull a mark far out, and the centre too.", "Densities of states are of both spins, and are converged to about 5%, except beside narrow peaks and in dips. Those at the Fermi level are averaged over about 0.1 eV, so beside a steep edge they take in its tail.", "The rest of the states lies in shells that aren't named, such as most elements' outer s, or in no orbital, as between the atoms. Most metals' empty p shells aren't projected on, so their neighbours' counts and shares take in part of that weight."], "values": {"filled_shells": {"Zr 4d": {"electrons_per_atom": 3.1, "centre_eV": -1.78, "lower_mark_eV": -5.2, "upper_mark_eV": -0.3}, "Cu 3d": {"electrons_per_atom": 9.7, "centre_eV": -3.72, "lower_mark_eV": -4.5, "upper_mark_eV": -2.7}, "Al 3p": {"electrons_per_atom": 2.6, "centre_eV": -3.08, "lower_mark_eV": -6.9, "upper_mark_eV": -0.6}}, "states_at_the_fermi_level_per_eV_per_atom": 0.44, "mean_states_per_eV_per_atom_in_ranges_from_the_fermi_level": {"−1.5 to 0 eV": 0.59, "−0.3 to 0 eV": 0.47, "0 to 0.3 eV": 0.44, "0 to 1.5 eV": 0.28}, "shares_at_the_fermi_level_percent": {"Zr 4d": 56, "Al 3p": 23, "Cu 3d": 11, "the rest": 10}, "states_at_the_fermi_level_per_eV_per_atom_of_its_element": {"Zr 4d": 1.24, "Cu 3d": 0.12, "Al 3p": 0.25}}, "structure": {"origin_choice": 2, "cell": {"a": 3.938, "c": 10.01}, "sites": [["Zr", "2c", 0.25, 0.25, 0.2505], ["Cu", "2a", 0.75, 0.25, 0], ["Cu", "2c", 0.25, 0.25, 0.6384], ["Al", "2b", 0.75, 0.25, 0.5], ["Al", "2c", 0.25, 0.25, 0.8661]], "relaxed_in": "r²SCAN", "starting_structure": "a calculated one from the Alexandria database"}, "ground_state": {"method": "r²SCAN", "program": "our DFT code", "energy_above_hull_meV_per_atom": 78, "magnetic_order": "none"}, "notes_on_the_results": {"notes": ["Within 1.5 eV of the Fermi level the density of states, per eV and atom and averaged over about 0.1 eV, is highest (0.67) at −0.95 eV. Within 1.5 eV of the Fermi level it is lowest (0.19) at +1.30 eV."]}, "run_times": {"this_property": ["Our DFT code, r²SCAN single point with density of states (10 atoms, 324 k-points, 2,023-point k-mesh for the density of states): 26 s on 16 vCPUs (Intel Xeon)."]}}